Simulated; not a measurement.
{"material": "amorphous SiO₂/largely crystalline HfO₂ with an oxide layer of 75% Ge and 25% Sc", "family": "dipole layers between amorphous silica and largely crystalline hafnia", "design": {"dopant": "Ge", "codopant": "Sc", "share": 25}, "added_cations_1e14_per_cm2": {"Ge": 5.44, "Sc": 1.81}, "method": "Learned potentials made this structure. NEP89 quenched the two films, and PET-MAD relaxed them, and then, with every mass set to 25 u, melted the middle of the stack at 5000 K, held it at 3200 K for 4.5 ps, cooled it to 1400 K in 9 ps and then to 100 K, and relaxed it. r²SCAN at 500 eV (PAW, Γ point, dipole correction) then relaxed it for up to 12 steps, towards 0.12 eV/Å. Atoms tagged 0 stayed where the potentials put them, and those tagged 2 moved as one body. The undoped stacks' and crystalline oxides' values were calculated beforehand in the DFT code, with the same PAW files. A threshold shift is the vacuum step of a blank, which is the same stack with a layer of HfO₂, less this stack's.", "check_against_measurements": "This method missed its check: for six elements, differences between mean shifts were 0.32 V off, where 0.25 was allowed and predicting no change gives 0.44. That supports a large change's direction, and not its size. The other quantities are unchecked. No measured shift was compared for Ge. Measured with Sc alone, in other stacks: −0.05 V for a whole film of its oxide, with fixed charge taken out (Adachi et al., ECS Transactions 11(4), 157, 2007).", "limits": "There is no silicon channel, gate metal or fixed charge, and the layer was put at the interface by hand. The potentials have no explicit long-range electrostatics. PET-MAD's energies favour large dipoles more than r²SCAN's do, so it probably exaggerates differences between layers. The slab's free faces can set its gap. The melt's height is fixed by an assumed volume for each oxide, which the added thickness mostly repeats.", "note": "This is one small glass. Its step scatters from glass to glass by 0.6 to 1.2 V, depending on the layer, so only the mean of many is a prediction. A state's shares are as the DFT code divides it among the atoms, and another division would give other shares.", "zero_of_the_shifts": "The blank only adds HfO₂ to HfO₂, which should shift nothing, yet its vacuum step lies 0.26 ± 0.05 V from that of the stack with no layer, for an unknown cause. So the zero of these shifts is unsure by about that much, and those from the blank were mostly more negative than the measured ones. This layer's mean shift is negative from the blank and positive from the stack with no layer, so the calculation doesn't show which way it moves a threshold.", "threshold_shift_of_all_cells_V": {"mean": -0.176, "standard_error": 0.079, "cells": 125, "mean_from_the_stack_with_no_layer": 0.093}, "r2SCAN": {"vacuum_step_hafnia_less_silica_eV": -2.107, "slab_gap_eV": 3.756, "highest_filled_state_shares": {"O": 0.94, "Si": 0.02, "Hf": 0.01, "Ge": 0.0, "Sc": 0.02}, "lowest_empty_state_shares": {"O": 0.46, "Si": 0.01, "Hf": 0.39, "Ge": 0.14, "Sc": 0.0}, "threshold_shift_V": 0.518, "largest_force_left_eV_per_angstrom": 0.538, "dopants": {"Ge": {"effective_coordination_number": 4.4, "oxygen_bond_angstrom": 1.811, "share_of_its_oxygens_on_Si": 0.32, "share_of_its_oxygens_on_Hf": 0.64}, "Sc": {"effective_coordination_number": 4.51, "oxygen_bond_angstrom": 2.032, "share_of_its_oxygens_on_Si": 0.38, "share_of_its_oxygens_on_Hf": 0.5}}, "Si_O_Si_bridges": 41, "oxygens_on_one_Si": 15, "O_O_bonds": 0}, "structure_from_the_learned_potentials": {"cell_angstrom": [10.5, 10.5, 29.0], "elements": "O Si O O Si O O O O O O O Si Si O O Si Si O O Si O O O O O O Si Si O Si Si O Si Si Si O Si O O O Si Si O O O O O Si Si O O Si Si O O O O O O Si O O O O Si O O O O Si O O O O Hf O O Hf O O O O O O O Hf O O O O O O Hf O O O O Hf O O O Hf Hf O O Hf Hf O O O O O O O O Hf O Hf O Hf Hf O Hf O Hf O Hf O Hf Hf O Hf O O Hf O Hf Hf O O Hf O Hf O O O O O Ge O O O O Ge O Ge O Ge O O O Ge Sc Sc Ge O", "tags": "11101010001001110000010010011111101100010101111100010010000101001011001012222211221111222121212211221211112221111112122212222121211121212221121111111111111111111111111", "positions_angstrom": [[10.089, 4.045, 9.966], [3.557, 5.851, 11.953], [10.398, 1.46, 10.77], [10.174, 3.996, 5.391], [5.18, 2.369, 11.534], [6.128, 1.006, 5.869], [5.847, 1.338, 10.469], [4.032, 7.667, 8.492], [0.287, 7.834, 7.707], [8.171, 8.088, 8.056], [4.452, 3.866, 15.767], [9.475, 1.37, 5.782], [5.433, 10.312, 6.763], [3.227, 3.99, 9.714], [9.636, 9.257, 10.034], [1.015, 9.055, 12.76], [9.619, 8.668, 8.457], [2.504, 10.096, 7.025], [2.319, 4.42, 5.77], [2.261, 8.677, 6.223], [0.765, 8.012, 6.162], [6.733, 7.123, 10.013], [1.303, 0.606, 6.652], [10.314, 9.224, 5.552], [6.253, 0.114, 13.577], [5.412, 8.695, 6.446], [7.575, 3.194, 5.693], [10.481, 0.513, 18.792], [7.435, 9.774, 12.909], [4.962, 6.644, 11.822], [9.19, 0.326, 10.522], [7.341, 3.994, 13.343], [8.372, 4.798, 12.386], [4.936, 7.294, 7.188], [5.726, 7.851, 11.06], [0.497, 2.992, 10.804], [6.409, 2.52, 7.995], [6.594, 1.3, 9.056], [6.242, 6.45, 7.635], [1.956, 3.01, 10.055], [8.523, 5.543, 8.615], [1.302, 7.732, 11.895], [10.264, 0.127, 6.436], [8.147, 1.053, 9.497], [0.486, 3.756, 12.275], [8.31, 9.128, 14.119], [6.718, 8.605, 12.048], [10.022, 0.878, 15.183], [9.132, 2.937, 6.1], [0.816, 5.0, 6.023], [6.099, 10.469, 8.246], [1.971, 8.094, 10.415], [6.217, 2.586, 6.37], [9.75, 4.507, 8.489], [3.897, 4.578, 12.937], [9.269, 3.171, 7.704], [0.504, 5.069, 7.621], [4.152, 6.164, 6.312], [0.719, 6.55, 5.459], [4.522, 8.886, 10.56], [3.755, 4.588, 6.542], [2.987, 5.394, 10.5], [2.544, 9.824, 8.617], [3.454, 4.271, 8.106], [2.443, 6.808, 12.604], [7.463, 6.754, 8.628], [4.538, 3.408, 10.441], [6.376, 3.091, 12.429], [3.888, 0.28, 6.622], [4.923, 3.544, 6.044], [3.236, 8.635, 9.547], [9.679, 10.195, 7.899], [1.33, 10.051, 18.528], [2.844, 2.359, 21.589], [0.118, 2.351, 21.784], [4.248, 7.6, 22.079], [2.876, 0.602, 23.54], [8.128, 0.602, 23.54], [8.938, 5.629, 16.138], [4.611, 9.382, 18.322], [0.112, 5.847, 21.788], [8.122, 4.101, 23.555], [9.418, 3.902, 19.573], [2.461, 1.23, 14.638], [6.848, 2.57, 17.782], [7.32, 5.314, 17.475], [9.495, 4.098, 22.079], [2.872, 4.099, 23.55], [0.437, 0.596, 23.599], [6.749, 7.476, 19.128], [2.836, 5.845, 21.592], [4.503, 5.967, 18.181], [8.085, 5.845, 21.594], [8.284, 5.802, 19.269], [8.095, 2.361, 21.594], [0.119, 9.345, 21.78], [7.712, 0.967, 16.104], [1.534, 7.534, 19.404], [1.586, 2.35, 23.171], [8.125, 7.598, 23.544], [0.387, 9.088, 15.931], [5.684, 7.605, 23.609], [8.82, 9.615, 15.914], [3.286, 2.264, 16.074], [1.566, 4.35, 19.083], [6.864, 4.163, 19.755], [4.248, 4.102, 22.079], [6.837, 2.353, 23.176], [5.365, 9.35, 21.787], [4.737, 0.853, 15.922], [9.981, 5.923, 17.904], [4.056, 4.117, 19.906], [9.159, 7.598, 19.885], [3.674, 6.319, 14.842], [4.059, 7.586, 19.984], [0.434, 7.599, 23.604], [5.577, 4.147, 18.23], [5.688, 0.602, 23.602], [9.5, 7.596, 22.076], [5.681, 4.101, 23.608], [7.942, 9.253, 19.342], [4.254, 0.603, 22.075], [2.873, 7.598, 23.546], [6.832, 5.85, 23.179], [5.369, 2.354, 21.786], [7.95, 2.31, 19.455], [5.361, 5.853, 21.793], [2.944, 9.3, 19.494], [2.842, 9.349, 21.591], [2.79, 5.959, 19.463], [0.376, 7.943, 17.637], [9.567, 1.717, 17.965], [1.585, 9.346, 23.171], [4.344, 2.392, 18.0], [8.094, 9.349, 21.592], [2.857, 2.463, 19.409], [0.431, 4.097, 23.605], [9.505, 0.598, 22.074], [6.835, 9.35, 23.173], [3.619, 0.657, 19.98], [9.346, 0.493, 20.035], [1.581, 5.845, 23.175], [8.999, 7.589, 16.474], [6.085, 0.647, 17.394], [8.464, 0.113, 11.957], [9.975, 5.598, 14.438], [7.178, 9.444, 17.398], [3.175, 9.157, 14.723], [9.76, 3.656, 16.621], [4.692, 4.997, 14.447], [0.9, 1.827, 19.421], [9.58, 9.641, 18.103], [8.198, 3.28, 14.565], [5.2, 7.803, 16.393], [10.055, 5.239, 12.712], [6.846, 0.562, 19.417], [8.989, 2.183, 15.732], [1.782, 2.647, 17.313], [0.259, 3.296, 18.248], [2.332, 7.521, 17.019], [0.02, 6.675, 11.793], [6.438, 5.087, 14.224], [5.267, 7.682, 18.159], [4.368, 0.273, 13.933], [1.22, 10.1, 14.426], [3.542, 7.788, 15.74], [4.171, 1.616, 12.502]]}, "structure_after_r2SCAN": {"cell_angstrom": [10.5, 10.5, 29.0], "elements": "O Si O O Si O O O O O O O Si Si O O Si Si O O Si O O O O O O Si Si O Si Si O Si Si Si O Si O O O Si Si O O O O O Si Si O O Si Si O O O O O O Si O O O O Si O O O O Si O O O O Hf O O Hf O O O O O O O Hf O O O O O O Hf O O O O Hf O O O Hf Hf O O Hf Hf O O O O O O O O Hf O Hf O Hf Hf O Hf O Hf O Hf O Hf Hf O Hf O O Hf O Hf Hf O O Hf O Hf O O O O O Ge O O O O Ge O Ge O Ge O O O Ge Sc Sc Ge O", "tags": "11101010001001110000010010011111101100010101111100010010000101001011001012222211221111222121212211221211112221111112122212222121211121212221121111111111111111111111111", "positions_angstrom": [[10.166, 4.032, 9.946], [3.528, 5.862, 11.931], [10.456, 1.429, 10.678], [10.174, 3.996, 5.391], [5.235, 2.442, 11.499], [6.128, 1.006, 5.869], [5.841, 1.349, 10.466], [4.032, 7.667, 8.492], [0.287, 7.834, 7.707], [8.171, 8.088, 8.056], [4.848, 3.923, 15.6], [9.475, 1.37, 5.782], [5.433, 10.312, 6.763], [3.274, 3.987, 9.695], [9.657, 9.245, 10.026], [0.969, 9.03, 12.6], [9.619, 8.668, 8.457], [2.504, 10.096, 7.025], [2.319, 4.42, 5.77], [2.261, 8.677, 6.223], [0.765, 8.012, 6.162], [6.668, 7.044, 9.989], [1.303, 0.606, 6.652], [10.314, 9.224, 5.552], [6.249, 0.044, 13.366], [5.412, 8.695, 6.446], [7.575, 3.194, 5.693], [10.546, 0.631, 18.275], [7.464, 9.742, 12.74], [4.895, 6.731, 11.827], [9.226, 0.326, 10.46], [7.463, 4.031, 13.218], [8.5, 4.71, 12.193], [4.936, 7.294, 7.188], [5.704, 7.859, 10.993], [0.585, 2.938, 10.722], [6.409, 2.52, 7.995], [6.594, 1.3, 9.056], [6.242, 6.45, 7.635], [2.05, 2.944, 10.002], [8.523, 5.543, 8.615], [1.285, 7.694, 11.782], [10.264, 0.127, 6.436], [8.151, 1.052, 9.473], [0.618, 3.698, 12.192], [8.32, 8.985, 13.881], [6.791, 8.604, 11.844], [10.095, 0.79, 14.969], [9.132, 2.937, 6.1], [0.816, 5.0, 6.023], [6.099, 10.469, 8.246], [2.019, 8.04, 10.355], [6.217, 2.586, 6.37], [9.75, 4.507, 8.489], [3.994, 4.612, 12.893], [9.269, 3.171, 7.704], [0.504, 5.069, 7.621], [4.152, 6.164, 6.312], [0.719, 6.55, 5.459], [4.527, 8.938, 10.529], [3.755, 4.588, 6.542], [2.969, 5.371, 10.494], [2.544, 9.824, 8.617], [3.454, 4.271, 8.106], [2.368, 6.759, 12.59], [7.463, 6.754, 8.628], [4.633, 3.487, 10.4], [6.445, 3.114, 12.399], [3.888, 0.28, 6.622], [4.923, 3.544, 6.044], [3.25, 8.649, 9.518], [9.679, 10.195, 7.899], [1.417, 10.201, 18.103], [3.01, 2.414, 21.11], [0.284, 2.406, 21.305], [4.414, 7.656, 21.6], [3.042, 0.657, 23.061], [8.294, 0.658, 23.061], [9.057, 5.562, 15.766], [4.781, 9.485, 17.91], [0.278, 5.903, 21.309], [8.288, 4.157, 23.076], [9.534, 3.969, 19.173], [2.469, 1.19, 14.459], [6.96, 2.586, 17.312], [7.437, 5.305, 17.069], [9.661, 4.153, 21.6], [3.038, 4.155, 23.07], [0.603, 0.651, 23.12], [6.893, 7.515, 18.784], [3.001, 5.9, 21.113], [4.716, 6.025, 17.757], [8.251, 5.9, 21.115], [8.349, 5.83, 18.844], [8.261, 2.416, 21.114], [0.285, 9.401, 21.301], [7.723, 0.881, 15.655], [1.622, 7.619, 19.177], [1.752, 2.405, 22.692], [8.291, 7.654, 23.066], [0.459, 8.906, 15.666], [5.849, 7.66, 23.13], [8.867, 9.522, 15.631], [3.445, 2.383, 15.655], [1.698, 4.491, 18.896], [6.976, 4.197, 19.3], [4.414, 4.157, 21.6], [7.003, 2.409, 22.697], [5.53, 9.405, 21.308], [4.801, 0.887, 15.547], [10.231, 5.801, 17.513], [4.199, 4.156, 19.411], [9.359, 7.627, 19.366], [3.669, 6.231, 14.837], [4.232, 7.679, 19.498], [0.599, 7.654, 23.125], [5.671, 4.156, 17.73], [5.854, 0.657, 23.122], [9.666, 7.652, 21.597], [5.847, 4.157, 23.129], [8.056, 9.315, 18.951], [4.42, 0.659, 21.596], [3.039, 7.654, 23.067], [6.998, 5.906, 22.7], [5.535, 2.41, 21.307], [8.054, 2.368, 18.996], [5.527, 5.908, 21.314], [3.034, 9.369, 18.986], [3.008, 9.404, 21.112], [2.95, 6.083, 18.972], [0.385, 7.913, 17.451], [9.463, 1.628, 17.428], [1.751, 9.401, 22.692], [4.473, 2.318, 17.595], [8.26, 9.404, 21.113], [2.968, 2.543, 18.944], [0.597, 4.152, 23.126], [9.671, 0.653, 21.595], [7.001, 9.406, 22.694], [3.675, 0.71, 19.527], [9.504, 0.604, 19.576], [1.747, 5.901, 22.696], [9.025, 7.504, 16.328], [6.141, 0.663, 17.007], [8.501, 0.155, 11.898], [10.157, 5.659, 14.149], [7.25, 9.432, 17.064], [3.211, 9.102, 14.467], [9.945, 3.669, 16.314], [4.9, 5.13, 14.312], [0.912, 2.03, 18.754], [9.686, 9.661, 17.737], [8.295, 3.39, 14.512], [5.35, 7.884, 16.01], [10.176, 5.194, 12.461], [6.966, 0.615, 19.03], [9.062, 2.099, 15.592], [2.068, 3.07, 16.91], [0.452, 3.668, 17.869], [2.595, 7.678, 17.005], [0.043, 6.63, 11.517], [6.633, 5.26, 13.996], [5.433, 7.76, 17.79], [4.371, 0.204, 13.667], [1.255, 10.068, 14.25], [3.638, 7.812, 15.538], [4.19, 1.767, 12.488]]}, "run_times": ["melt and quench of 2 cells with the learned potential PET-MAD, 64 runs (167 atoms): 2,068 to 11,118 s each on 4 vCPUs (AMD EPYC, Intel Xeon).", "r²SCAN relaxation, 128 runs (167 atoms): 99 to 1,210 s each on 16 vCPUs (AMD EPYC, Intel Xeon).", "HSE06 single point, 4 runs (167 atoms): 429 to 736 s each on 16 vCPUs (AMD EPYC)."]}